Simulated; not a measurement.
{"formula": "Cs2PdSe8", "space_group": "I4_1/acd", "property": "relaxed structure and ground state", "method": {"name": "rVV10", "program": "VASP 6.6.1", "in_general": "The crystal is relaxed with density functional theory in VASP, a plane-wave PAW code, using rVV10, a nonlocal van der Waals functional, with spin. DFT starts from a learned potential's guess (PET-MAD or PET-OMat) where that lies near the starting structure, and from the starting structure too where the guess goes far. A few collinear magnetic orders are tried wherever a moment survives, and the relaxation keeps the starting symmetry unless such an order lowers it. All this is at 0 K, for perfectly ordered crystals, without zero-point energy, spin–orbit coupling or a Hubbard U. VASP gives the energies, forces and stresses, and our own optimiser moves the atoms and the cell, with the stress corrected for the finite cutoff."}, "values": {"volume_Å3_per_atom": 33.57, "density_g_per_cm3": 4.51, "formation_energy_eV_per_atom": -0.481, "band_gap_eV": 0.94, "least_direct_gap_eV": 0.94, "magnetic_order": "none"}, "structure": {"origin_choice": 2, "cell": {"a": 15.11, "c": 12.939}, "sites": [["Cs", "16f", 0.113, 0.363, 0.125], ["Pd", "8a", 0, 0.25, 0.375], ["Se", "32g", 0.0332, 0.0886, 0.8863], ["Se", "32g", 0.0965, 0.0025, 0.3449]], "relaxed_in": "rVV10", "starting_structure": "a calculated one from the Materials Project", "before_relaxation": {"space_group": "I4_1/acd", "origin_choice": 2, "cell": {"a": 15.221, "c": 13.165}, "sites": [["Cs", "16f", 0.1156, 0.3656, 0.125], ["Pd", "8a", 0, 0.25, 0.375], ["Se", "32g", 0.0289, 0.0917, 0.8841], ["Se", "32g", 0.0928, 0.0047, 0.3404]]}}, "notes_on_the_results": {"notes": ["Relaxed Cs₂PdSe₈: space group I4_1/acd, 44 atoms in the primitive cell, 33.57 Å³ per atom, 4.51 g/cm³", "Neighbours: Cs has 10 Se at 3.62 to 4.16 Å and 2 Pd at 4.04 Å [4 more Se at 4.72 to 4.85 Å]. Pd has 4 Se at 2.49 Å [PdSe₄ square]. Se1 has 1 Se at 2.41 Å, 1 Pd at 2.49 Å (Se–Se–Pd 111°) and 3 Cs (1 at 3.62, 1 at 3.66 and 1 at 3.87 Å). Se2 has 2 Se at 2.41 and 2.46 Å (104° apart) and 2 Cs at 3.82 and 4.16 Å.", "Formation energy: −0.481 eV per atom, from bcc Cs (space group Im-3m), fcc Pd (space group Fm-3m, ferromagnetic in rVV10, unlike the real metal) and trigonal Se (space group P3_121).", "Magnetism: no moments survive from a start with parallel spins.", "Band gap (rVV10): 0.94 eV, direct, at a point near k = (1, 0, 0.07). Here k is in the reciprocal axes of the conventional cell."]}, "run_times": {"this_calculation": ["The learned potential PET-MAD, first guess at the structure, which DFT may not use (44 atoms): 11 s on 4 vCPUs (Intel Xeon).", "VASP, rVV10 single point, 3 runs (44 atoms): from 5.4 min (4 k-points, spin-polarised, light settings) to 23 min (24 k-points) on 32 vCPUs, summing to 37 min.", "The learned potential PET-OMat, finite-difference Hessian to precondition DFT's relaxation, 2 runs (44 atoms): 11 to 12 s each on 4 vCPUs (AMD EPYC).", "VASP, rVV10 relaxation, 2 runs (44 atoms): 28 min (4 k-points, 7 steps) and 45 min (2×2×2 k-mesh, 4 steps) on 32 vCPUs.", "VASP, rVV10 single point with band energies (44 atoms, 2×2×2 k-mesh, bands at 51 k-points): 32 min on 32 vCPUs (Intel Xeon).", "Together these used 76 vCPU-hours."]}}